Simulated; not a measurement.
{"formula": "SiP2O7", "space_group": "P6_3/m", "property": "relaxed structure and formation energy", "method": {"name": "r²SCAN", "program": "dft", "known_error": "On oxides and halides in our tests, it missed measured formation enthalpies by 0.07 eV per atom and volumes by 1% on average. Its competing phases and elements may have used any of our builds. Put on one zero, their energies agreed within 0.13 meV per atom in nine of ten, but about one magnetic run in fifty ended in another state."}, "notes": ["The hull is built from a list of measured and predicted phases of these elements, in the same method. Most of those were relaxed by a learned potential and then loosely by DFT, which in a few left the potential's cell as it was.", "A label such as O1 counts that element's sites, in the structure's order.", "A real form can lie above another if it is made at high pressure or temperature. DFT can also misrank two forms, as r²SCAN puts rutile above anatase, and hcp Co above bcc.", "The gap in r²SCAN is typically 20 to 30% too narrow, by our tests."], "caution": "Some of these results are doubtful; see the notes after them.", "structure": {"cell": {"a": 4.718, "c": 12.032}, "sites": [["Si", "2b", 0, 0, 0], ["P", "4f", "1/3", "2/3", 0.12], ["O", "2c", "1/3", "2/3", 0.25], ["O", "12i", 0.0637, 0.3298, 0.086]], "relaxed_in": "r²SCAN", "before_relaxation": {"source": "a measured one from the Crystallography Open Database", "space_group": "P6_3", "cell": {"a": 4.716, "c": 11.917}, "sites": [["Si", "2a", 0, 0, 0], ["P", "2b", "1/3", "2/3", 0.106], ["P", "2b", "1/3", "2/3", 0.367], ["O", "2b", "1/3", "2/3", 0.239], ["O", "6c", 0.07, 0.331, 0.078], ["O", "6c", 0.141, 0.319, 0.4]]}}, "values": {"formation_energy_eV_per_atom": -2.501, "energy_above_hull_meV_per_atom": 6, "cohesive_energy_eV_per_atom": 5.63, "band_gap_eV": 6.99, "gap_is_direct": true, "least_direct_gap_eV": 6.99, "density_g_per_cm3": 2.89, "volume_Å3_per_atom": 11.6, "magnetic_order": "none", "dimensions_of_bonding": 3, "is_polar": false, "nearest_neighbours_Å": {"P–O": 1.51, "Si–O": 1.77}, "neighbours": {"Si": "6 O at 1.77 Å [SiO₆ octahedron]", "P": "4 O (3 at 1.51 and 1 at 1.56 Å)", "O1": "2 P at 1.56 Å (180° apart)", "O2": "1 P at 1.51 Å and 1 Si at 1.77 Å (P–O–Si 140°)"}, "lowest_mixture_of_other_formulas": [{"formula": "Si5O(PO4)6", "space_group": "R-3", "share_of_atoms": 0.72, "formation_energy_eV_per_atom": -2.603, "structure_is_from": "the Materials Project"}, {"formula": "P2O5", "space_group": "Pnma", "share_of_atoms": 0.28, "formation_energy_eV_per_atom": -2.118, "structure_is_from": "the Materials Project"}], "energy_above_that_mixture_meV_per_atom": -34}, "measured": ["The calculation began from the structure of COD 1544364 (Poojary et al., Journal of Solid State Chemistry 112, 106, 1994).", "Measured on SiP2O7 (AIII, monoclinic, P21/c): density 3.046 g/cm³ (single crystal, X-ray density, X-ray diffraction).", "Measured on SiP2O7 (P21/c): volume 11.01 Å³/atom (diffraction).", "Measured on SiP2O7 (P21/c): volume 10.88 Å³/atom (diffraction)."], "notes_on_the_results": {"notes": ["DFT reaches this structure both by itself and after a learned potential has taken the relaxation's first steps. No distortion of lower symmetry was looked for, except any that an order of spins or orbitals brings, so the crystal may be unstable against one.", "The crystal's relaxation began in space group P6_3 with 20 atoms in the primitive cell, and ended within 0.03 Å of the higher symmetry of space group P6_3/m.", "Through its 6 O, Si shares corners with 6 P. Through its 4 O, P shares corners with 3 Si and 1 P (P–O–P 180°).", "The formation energy is relative to diamond Si, black P (measured enthalpies usually start from red P or else from white P, which lies higher) and O₂ molecules.", "The crystal lies 6 meV per atom above another structure of this formula, a measured one (COD 8103663) in space group P2_1/c. That structure has a formation energy of −2.508 eV per atom and 10.9 Å³ per atom, and is listed with 40 atoms in its primitive cell. On its own mesh of k-points, that structure's gap is 7.0 eV in r²SCAN.", "The relaxed crystal is itself among the listed phases, one from the Materials Project, and the Materials Project or the COD lists a sample in that entry's space group, which needn't be the relaxed crystal's.", "No moments survive from a start with parallel spins.", "The band gap is direct, at Γ."]}, "run_times": {"relaxation_and_ground_state": ["r²SCAN single point, 3 runs (20 atoms): from 9 s to 10 s (both of those: 50 k-points, spin-polarised) on 4 vCPUs (AMD EPYC), summing to 28 s.", "r²SCAN relaxation, 2 runs (20 atoms, 50 k-points): 19 s (7 steps) and 21 s (8 steps) on 4 vCPUs (AMD EPYC).", "r²SCAN single point with band energies (20 atoms, 50 k-points, bands at 54 k-points): 7 s on 16 vCPUs (AMD EPYC).", "r²SCAN single point with band energies (20 atoms, 50 k-points, bands at 3 k-points): 7 s on 4 vCPUs (AMD EPYC).", "Together these used 6.9 vCPU-minutes."]}}